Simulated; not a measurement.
{"formula": "LaPd8In2", "space_group": "C2/m", "property": "Bader charges", "method": {"name": "r²SCAN, with Bader's analysis of the density", "program": "our DFT code", "known_error": "In our tests on over 100 crystals, our DFT code's and VASP's mean charges of an element differed by 0.01 e in the median, and by about 0.3 e at most, in perchlorates, where our DFT code's match a calculation with all the electrons."}, "notes": ["Sites are numbered by element in the order of the structure's list, and are given only where an element's atoms differ by 0.05 e or more.", "A Bader charge is not an oxidation state: in a salt it's usually smaller, and in an alloy it also counts how the atoms share the space.", "Our own script averages the atoms' charges, and gives any maximum of the density on a bond between two like atoms of a non-metal or metalloid to those atoms.", "Electrons between the atoms, as in an electride, count as an atom's unless the density has a maximum there."], "structure": {"cell": {"a": 14.545, "b": 4.174, "c": 6.552, "beta": 107.79}, "sites": [["La", "2a", 0, 0, 0], ["Pd", "4i", 0.0956, 0, 0.47], ["Pd", "4i", 0.1822, 0, 0.9175], ["Pd", "4i", 0.3527, 0, 0.7881], ["Pd", "4i", 0.4595, 0, 0.2824], ["In", "4i", 0.2807, 0, 0.3406]], "relaxed_in": "r²SCAN", "starting_structure": "a calculated one from the Alexandria database"}, "values": {"mean_charges_e": {"La": 1.46, "Pd": -0.37, "In": 0.74}, "charges_of_unlike_sites_e": {"Pd1": -0.34, "Pd2": -0.35, "Pd3": -0.45, "Pd4": -0.33}, "mean_basin_volumes_Å3": {"La": 18.1, "Pd": 17.6, "In": 15.4}}, "ground_state": {"method": "r²SCAN", "program": "our DFT code", "energy_above_hull_meV_per_atom": 77, "magnetic_order": "none"}, "run_times": {"this_property": ["Our DFT code, r²SCAN single point with Bader charges (11 atoms, 512 k-points): 14 s on 16 vCPUs (AMD EPYC)."]}}